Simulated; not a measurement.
{"formula": "Sr3Al2As4", "space_group": "C2/c", "property": "refractive index and optical absorption", "method": {"name": "r²SCAN+rVV10 by independent particles, moved to HSE06's gap, without excitons, local fields, phonons or spin–orbit coupling", "program": "dft", "known_error": "In our tests on 54 crystals with direct gaps over 1.2 eV, it missed the refractive index measured below the gap by 3% on average, while Abbe numbers were about a quarter too high, and absorption near the edge was often only half the measured."}, "notes": ["The onsets share the error of HSE06's gap. In our tests on 150 semiconductors to which it gave 1 to 4 eV, HSE06 missed the measured gap by 0.3 eV on average, and was up to about 1 eV too narrow in ionic ones.", "The remaining notes are on the crystal's structure and ground state.", "The gap in r²SCAN+rVV10 is typically 20 to 30% too narrow, by our tests."], "caution": "Some of these results are doubtful; see the notes after them.", "structure": {"cell": {"a": 13.5, "b": 10.442, "c": 6.806, "beta": 90.48}, "sites": [["Sr", "4e", 0, 0.0982, 0.25], ["Sr", "8f", 0.1221, 0.3704, 0.5381], ["Al", "8f", 0.205, 0.1234, 0.9189], ["As", "8f", 0.116, 0.3245, 0.0245], ["As", "8f", 0.159, 0.0822, 0.5741]], "relaxed_in": "r²SCAN+rVV10", "starting_structure": "a calculated one from the Materials Project"}, "values": {"refractive_index_at_long_wavelengths": 2.84, "electronic_permittivity": 8.08, "refractive_index_at_589_nm": 3.27, "refractive_index_at_589_nm_by_polarisation": {"at 41° from c": 3.14, "at 41° from a": 3.28, "along b": 3.37}, "birefringence_at_long_wavelengths": 0.129, "birefringence_at_589_nm": 0.23, "abbe_number": null, "onset_of_direct_absorption_at_1_per_μm_eV": 2.31, "onset_above_band_gap_eV": 0.53, "onset_of_direct_absorption_at_10_per_μm_eV": 2.66, "direct_absorption_at_589_nm_per_μm": 0.46, "efficiency_of_an_ideal_solar_cell_0.5_μm_thick_by_direct_absorption_percent": 15.7}, "ground_state": {"method": "r²SCAN+rVV10", "program": "dft", "energy_above_hull_meV_per_atom": 0, "magnetic_order": "none"}, "notes_on_the_results": {"notes": ["Every transition is moved up by 0.29 eV, which makes the least direct gap 1.78 eV, as in HSE06. That is also its band gap.", "The transition across r²SCAN+rVV10's least direct gap, at Γ, is forbidden or nearly so: its Kane energy 2|p|²/m is under 0.01 eV. The first transition at that point whose mean Kane energy is 1 eV or more lies 0.53 eV higher.", "Direct absorption that is under 1 per μm, but can still matter in a thick piece, begins at the least direct gap of 1.78 eV.", "Some polarisation reaches 1 per μm at 1.91 eV, and at 2.46 eV all of them do, a spread of 0.55 eV. The first polarisation lies at 30° from c and the last nearly perpendicular to the ab plane, 35° apart. In between, the strongest absorption falls back to 1.0 per μm, at 2.24 eV.", "Up to 9 eV, the mean ε₂, smoothed, has a peak of 13 at 4.5 eV.", "Light of 589 nm lies above the direct gap, so the index there is the real part of a complex one, which we haven't tested and which can change fast with the wavelength. The mean index rises by 0.5839 from 656 to 486 nm, for an Abbe number of 3.9, which doesn't count, since the crystal absorbs at or near those wavelengths.", "Sunlight (AM1.5G) offers 20.3 mA/cm² above the band gap of 1.78 eV, of which a film 500 nm thick on a mirror, with no reflection at its front, absorbs 11.7. With only the radiative loss of a perfect absorber with that gap, a film's efficiency would be 15.7%."]}, "run_times": {"this_property": ["HSE06 single point with band energies (18 atoms, 36 k-points, bands at 2 k-points): 33 s on 32 vCPUs (AMD EPYC).", "r²SCAN+rVV10 single point with independent-particle optics, 2 runs (18 atoms, 36 k-points): 41 s (1 k-point for the optics, 58 empty bands) and 14 min (116 empty bands) on 4 vCPUs (AMD EPYC).", "Together these used 76 vCPU-minutes."]}}